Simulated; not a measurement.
{"formula": "Y2NiPdO6", "space_group": "C2/m", "property": "orbital make-up of the electronic states", "method": {"name": "r²SCAN+U (U = 2.4 eV on Ni), with Löwdin's projections of the states", "program": "our DFT code", "known_error": "In our tests on eleven compounds of Cr to Ni, VASP's U, which acts on other orbitals than our DFT code's, gave the d states 1 to 9 points more of the valence edge, in one made the lowest empty state another band's, and moved the d states' centre up by up to 0.4 eV and the anion's p down by up to 0.6 in the five where those were compared, while another choice of orbitals often changes a share by 10 to 60% of itself."}, "notes": ["Our DFT code projects the states on free atoms' orbitals, made orthogonal by Löwdin's method, and our own script averages over energy, so counts and shares are approximate.", "A shell's centre is the mean energy of the middle 80% of its filled states, over all its element's atoms, and its marks are the means around their 10% and 90% points. Its count includes its share of the bonds, so a formally empty shell has one too.", "What a shell has below the lowest energy that is counted, as in the 2s bands of N, O and F, is left out, so its count can be short.", "Energies are from the valence-band top, and states are counted down to −12 eV. A shell may have gaps between its marks, so its centre is a mean and needn't be a level. Weight in a distant band can pull a mark far out, and the centre too.", "The U lowers the filled states of the shell that it acts on and raises the empty ones, so these figures depend on its size.", "The shares of the highest filled and the lowest empty state are means over any states that are degenerate with them. Those within 0.3 eV can differ, since a flatter band nearby can outweigh that state.", "The rest of the states lies in shells that aren't named, such as most elements' outer s, or in no orbital, as between the atoms. Most metals' empty p shells aren't projected on, so their neighbours' counts and shares take in part of that weight.", "The d shell of Y is wide enough to take in part of the neighbours' states, so its weight in the filled states can be too high.", "The remaining notes are on the crystal's structure and ground state.", "In our tests on oxides of divalent Mn or Ni, the gap in r²SCAN with a U was mostly too narrow, by up to 1.8 eV.", "r²SCAN+U can choose the wrong magnetic order, or give one to a crystal that really has none."], "structure": {"cell": {"a": 9.554, "b": 5.359, "c": 5.436, "beta": 124.51}, "sites": [["Y", "4i", 0.2508, 0, 0.7756], ["Ni", "2a", 0, 0, 0], ["Pd", "2d", 0, 0.5, 0.5], ["O", "4i", 0.255, 0, 0.3714], ["O", "8j", 0.0709, 0.2503, 0.8202]], "relaxed_in": "r²SCAN+U (U = 2.4 eV on Ni)", "starting_structure": "a calculated one from the Alexandria database"}, "values": {"filled_shells": {"Y 4d": {"electrons_per_atom": 1.2, "centre_eV": -3.35, "lower_mark_eV": -5.7, "upper_mark_eV": -1.0}, "Ni 3d": {"electrons_per_atom": 8.2, "centre_eV": -2.91, "lower_mark_eV": -5.5, "upper_mark_eV": -0.9}, "Pd 4d": {"electrons_per_atom": 7.9, "centre_eV": -3.86, "lower_mark_eV": -6.2, "upper_mark_eV": -0.7}, "O 2p": {"electrons_per_atom": 5.0, "centre_eV": -2.95, "lower_mark_eV": -5.7, "upper_mark_eV": -0.9}}, "shares_within_0.3_eV_of_the_valence_band_top_percent": {"O 2p": 60, "Pd 4d": 18, "Ni 3d": 15, "Y 4d": 3, "the rest": 3}, "shares_within_0.3_eV_of_the_conduction_band_bottom_percent": {"Pd 4d": 41, "O 2p": 39, "Ni 3d": 7, "Y 4d": 3, "the rest": 9}, "shares_of_the_highest_filled_state_percent": {"O 2p": 64, "Pd 4d": 24, "Ni 3d": 8, "Y 4d": 2, "the rest": 2}, "shares_of_the_lowest_empty_state_percent": {"Pd 4d": 41, "O 2p": 41, "Ni 3d": 3, "Y 4d": 3, "the rest": 11}}, "ground_state": {"method": "r²SCAN+U", "program": "our DFT code", "energy_above_hull_meV_per_atom": 74, "magnetic_order": "antiferromagnetic"}, "notes_on_the_results": {"notes": ["The remaining notes are on the crystal's structure and ground state.", "Another structure of this formula, one from Alexandria in space group P2_1/c, lies 70 meV per atom below the crystal."]}, "run_times": {"this_property": ["Our DFT code, r²SCAN+U single point with density of states (20 atoms, 6×6×6 k-mesh, 13×13×13 k-mesh for the density of states, spin-polarised): 2.1 min on 16 vCPUs (AMD EPYC)."]}}